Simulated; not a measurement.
{"formula": "Ca2AsPO7", "space_group": "Cm", "property": "Seebeck coefficient against doping and temperature", "of": {"carriers": "electrons"}, "method": {"name": "Boltzmann equation at a constant relaxation time, on HSE06's bands with spin–orbit coupling, as our own script fitted them to its levels and r²SCAN's", "program": "The DFT code and BoltzTraP2 26.3.1", "known_error": "In our only tests with gaps over 1 eV in r²SCAN, on three oxides and TiCoSb, whose gaps reach 2.2 eV, it fell short of all 14 measured coefficients, typically by a third."}, "notes": ["BoltzTraP2 interpolated the bands from 175 k-points that symmetry leaves distinct, and misses further points near the edges by about 1 meV.", "Each mass is that of one parabolic band with as many electrons and the same conductivity or Seebeck coefficient.", "The values without an axis are for grains of all orientations side by side. In so low a symmetry the axes are the conductivity's principal ones, which are found anew at each doping and temperature.", "While one sign of carrier conducts, the coefficient depends on how the relaxation time changes with energy, and not on its length. The second set of values has scattering in proportion to the density of states, which in doped crystals missed measurements by more, nearly always falling short, and sometimes had the wrong sign.", "The highest power factor is sought among the dopings of 10¹⁷ to 10²¹ per cm³ that give the coefficient the carriers' own sign, and leave the Fermi level within 0.5 eV of the gap.", "Doping only moves the Fermi level in the static crystal's bands, which is crude at 10²¹ per cm³. Phonon drag and polarons are left out, and whether the crystal can be so doped or so heated isn't calculated.", "The remaining notes are on the crystal's structure and ground state.", "The gap in r²SCAN is typically 20 to 30% too narrow, by our tests."], "caution": "Some of these results are doubtful; see the notes after them.", "values": {"net_doping_per_cm3": [1e+18, 1e+19, 1e+20, 1e+21], "seebeck_coefficient_microvolt_per_K": {"300 K": [-416, -225, -75, null], "600 K": [-507, -311, -134, null], "900 K": [-560, -364, -178, null]}, "seebeck_coefficient_with_scattering_by_density_of_states_microvolt_per_K": {"300 K": [-366, -180, -47, null], "600 K": [-456, -261, -92, null], "900 K": [-507, -310, -128, null]}, "seebeck_coefficient_by_axis_microvolt_per_K": {"best conducting": {"300 K": [-416, -225, -76, null], "600 K": [-508, -312, -136, null], "900 K": [-562, -366, -180, null]}, "second": {"300 K": [-417, -225, -75, null], "600 K": [-506, -310, -134, null], "900 K": [-560, -363, -177, null]}, "third": {"300 K": [-416, -224, -74, null], "600 K": [-506, -310, -133, null], "900 K": [-558, -361, -175, null]}}, "conductivity_over_relaxation_time_1e18_per_ohm_m_s": {"300 K": [0.05, 0.5, 4.8, null], "600 K": [0.048, 0.48, 4.6, null], "900 K": [0.046, 0.46, 4.4, null]}, "conductivity_over_relaxation_time_by_axis_1e18_per_ohm_m_s": {"best conducting": {"300 K": [0.059, 0.59, 5.6, null], "600 K": [0.057, 0.57, 5.5, null], "900 K": [0.054, 0.54, 5.3, null]}, "second": {"300 K": [0.047, 0.47, 4.4, null], "600 K": [0.045, 0.45, 4.3, null], "900 K": [0.043, 0.43, 4.1, null]}, "third": {"300 K": [0.045, 0.45, 4.2, null], "600 K": [0.043, 0.43, 4.1, null], "900 K": [0.041, 0.41, 3.9, null]}}, "fermi_level_above_the_conduction_band_bottom_eV": {"300 K": [-0.06, 0.01, 0.13, null], "600 K": [-0.17, -0.05, 0.12, null], "900 K": [-0.31, -0.13, 0.09, null]}, "conductivity_mass_in_electron_masses": {"300 K": [0.56, 0.56, 0.59, null], "600 K": [0.58, 0.59, 0.61, null], "900 K": [0.61, 0.62, 0.64, null]}, "seebeck_mass_in_electron_masses": {"300 K": [0.55, 0.55, 0.56, null], "600 K": [0.55, 0.56, 0.56, null], "900 K": [0.56, 0.56, 0.57, null]}, "highest_power_factor_over_relaxation_time_1e10_W_per_m_K2_s": {"300 K": 3.0, "600 K": 8.3, "900 K": 14}, "doping_at_that_power_factor_per_cm3": {"300 K": 3e+19, "600 K": 1e+20, "900 K": 2e+20}, "seebeck_coefficient_at_that_power_factor_microvolt_per_K": {"300 K": -137, "600 K": -137, "900 K": -143}, "gap_of_these_bands_eV": 6.22}, "structure": {"cell": {"a": 6.946, "b": 9.217, "c": 4.781, "beta": 100.84}, "sites": [["Ca", "4b", 0, 0.1928, 0], ["As", "2a", 0.2847, 0, 0.5874], ["P", "2a", 0.7253, 0, 0.4142], ["O", "2a", 0.148, 0, 0.2635], ["O", "2a", 0.5294, 0, 0.5433], ["O", "2a", 0.8857, 0, 0.6808], ["O", "4b", 0.2276, 0.363, 0.2344], ["O", "4b", 0.2668, 0.1523, 0.7683]], "relaxed_in": "r²SCAN", "starting_structure": "a calculated one from the Open Quantum Materials Database"}, "ground_state": {"method": "r²SCAN", "program": "dft", "energy_above_hull_meV_per_atom": 25, "magnetic_order": "none"}, "notes_on_the_results": {"notes": ["The bands are r²SCAN's, corrected by a fit to HSE06's own levels at 50 k-points. Near the edges the fit misses a point that is left out of it by about 1 meV, on average.", "The bands have a gap of 6.22 eV, against a gap of 4.99 eV in r²SCAN with spin–orbit coupling.", "Within 0.3 eV of their bottom, the conduction bands have minima at Γ (one valley).", "A null Seebeck coefficient at one doping is where the Fermi level would lie over 0.5 eV beyond the gap, which wasn't calculated."]}, "run_times": {"this_property": ["r²SCAN+SOC single point with band energies, 5 runs (11 atoms, 75 k-points): from 9 s (bands at 6 k-points) to 26 s (bands at 91 k-points) on 16 vCPUs (AMD EPYC), summing to 89 s.", "Gaussian-process model of a hybrid's correction to the bands, 3 runs: 1 to 3 s each on 4 vCPUs (AMD EPYC), summing to 6 s.", "HSE06+SOC single point with band energies, 2 runs (11 atoms, 36 k-points, light settings): 60 s (bands at 16 k-points) and 88 s (bands at 20 k-points) on 16 vCPUs (AMD EPYC).", "BoltzTraP2, band interpolation and Boltzmann transport (11 atoms, 14 bands, 175 irreducible k-points): 11 s on 4 vCPUs (AMD EPYC).", "BoltzTraP2, band interpolation and search for valleys (11 atoms, 14 bands, 175 irreducible k-points): 5 s on 4 vCPUs (AMD EPYC).", "Together these used 65 vCPU-minutes."]}}